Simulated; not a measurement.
{"formula": "Zn2Ga", "space_group": "Fd-3m", "property": "electric field gradients and quadrupole couplings", "method": {"name": "r²SCAN", "program": "dft", "known_error": "In our tests on 74 crystals, 83 quadrupole couplings of various elements lay typically 10% from the measured ones, and within 25% four times in five, though small ones can be far off."}, "notes": ["The gradients are for atoms at rest. Vzz is the tensor's principal value of largest size. A coupling is the size of eQVzz/h, for the isotope's tabulated quadrupole moment Q (Stone, IAEA, INDC(NDS)-0833, 2021)."], "caution": "The crystal's structure or ground state is in some doubt; see the notes after the results.", "values": {"sites": {"Zn": {"Vzz_1e21_V_per_m2": -3.53, "asymmetry": 0.0, "Vzz_axis": "along ⟨111⟩", "isotope": "67Zn", "quadrupole_coupling_size_MHz": 10.4, "highest_NQR_line_MHz": 3.13}, "Ga": {"Vzz_1e21_V_per_m2": 0.0}}}, "structure": {"origin_choice": 2, "cell": {"a": 7.27}, "sites": [["Zn", "16c", 0, 0, 0], ["Ga", "8b", 0.375, 0.375, 0.375]], "relaxed_in": "r²SCAN", "starting_structure": "a calculated one from the Alexandria database"}, "ground_state": {"method": "r²SCAN", "program": "dft", "energy_above_hull_meV_per_atom": 139, "magnetic_order": "none"}, "notes_on_the_results": {"notes": ["Among the atoms of Zn, Vzz lies along 4 different directions.", "The remaining notes are on the crystal's structure and ground state.", "Another structure of this formula, one from Alexandria in space group P-3m1, lies 73 meV per atom below the crystal."]}, "run_times": {"this_property": ["r²SCAN single point with electric field gradients, 2 runs (6 atoms): 15 s (2,000 k-points) and 22 s (16×16×16 k-mesh) on 4 vCPUs (Intel Xeon)."]}}